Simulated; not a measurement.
{"formula": "CuCoS4", "space_group": "P2/m", "property": "Bader charges", "method": {"name": "r²SCAN, with Bader's analysis of the density", "program": "our DFT code", "known_error": "In our tests on over 100 crystals, our DFT code's and VASP's mean charges of an element differed by 0.01 e in the median, and by about 0.3 e at most, in perchlorates, where our DFT code's match a calculation with all the electrons."}, "notes": ["A Bader charge is not an oxidation state: in a salt it's usually smaller, and in an alloy it also counts how the atoms share the space.", "Our own script averages the atoms' charges, and gives any maximum of the density on a bond between two like atoms of a non-metal or metalloid to those atoms.", "Electrons between the atoms, as in an electride, count as an atom's unless the density has a maximum there.", "The remaining notes are on the crystal's structure and ground state.", "Without a U, r²SCAN can turn an insulating sulfide or selenide with moments into a metal, as r²SCAN did GaV₄S₈ in our tests, though most such metals had no gap in HSE06 either.", "r²SCAN can give a metal moments that are too large, or that the real one lacks, and can choose the wrong order."], "caution": "The crystal's structure or ground state is in some doubt; see the notes after the results.", "structure": {"cell": {"a": 4.635, "b": 3.55, "c": 5.627, "beta": 90.07}, "sites": [["Cu", "1a", 0, 0, 0], ["Co", "1h", 0.5, 0.5, 0.5], ["S", "2m", 0.1871, 0, 0.6009], ["S", "2n", 0.3312, 0.5, 0.1179]], "relaxed_in": "r²SCAN", "starting_structure": "a calculated one from the Open Quantum Materials Database"}, "values": {"mean_charges_e": {"Cu": 0.67, "Co": 0.77, "S": -0.36}, "mean_basin_volumes_Å3": {"Cu": 10.7, "Co": 10.0, "S": 18.0}}, "ground_state": {"method": "r²SCAN", "program": "our DFT code", "energy_above_hull_meV_per_atom": 44, "magnetic_order": "ferromagnetic"}, "notes_on_the_results": {"notes": ["The remaining notes are on the crystal's structure and ground state.", "Another structure of this formula, one from the Materials Project in space group P2_1/c, lies 8 meV per atom below the crystal."]}, "run_times": {"this_property": ["Our DFT code, r²SCAN single point with Bader charges (6 atoms, 1,152 k-points, spin-polarised): 58 s on 16 vCPUs (Intel Xeon)."]}}